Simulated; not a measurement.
{"formula": "ZnIn2S4", "space_group": "P2/m", "property": "effective masses", "method": {"name": "r²SCAN+rVV10 without spin–orbit coupling or phonons, as the bare bands' conductivity masses, averaged over each edge's carriers at 300 K", "program": "The DFT code and BoltzTraP2 26.3.1", "known_error": "In our tests against HSE06 with spin–orbit coupling, r²SCAN's mean masses were 8% off for the electrons of 12 semiconductors and 13% off for the holes of nine, which were mostly too light."}, "notes": ["The layers lie in the ab plane.", "A carrier's mass is the harmonic mean over directions.", "The distance to the next band is the least at one k-point, among the states within 0.1 eV of the edge.", "The remaining notes are on the crystal's structure and ground state.", "The gap in r²SCAN+rVV10 is typically 20 to 30% too narrow, by our tests."], "structure": {"cell": {"a": 6.695, "b": 3.869, "c": 12.545, "beta": 100.07}, "sites": [["Zn", "2m", 0.2379, 0, 0.697], ["In", "1a", 0, 0, 0], ["In", "1e", 0.5, 0.5, 0], ["In", "2n", 0.278, 0.5, 0.3181], ["S", "2m", 0.1071, 0, 0.3802], ["S", "2m", 0.2956, 0, 0.8884], ["S", "2n", 0.2026, 0.5, 0.1123], ["S", "2n", 0.3566, 0.5, 0.627]], "relaxed_in": "r²SCAN+rVV10", "starting_structure": "a calculated one from the Alexandria database"}, "values": {"electron_mass_mₑ": 0.21, "electron_masses_by_direction_mₑ": {"at 2° from c": 0.23, "across that direction": 0.2}, "electron_mass_within_layers_mₑ": 0.2, "electron_density_of_states_mass_mₑ": 0.2, "effective_density_of_conduction_states_at_300_K_per_cm3": 2.3e+18, "conduction_bottom_at": "Γ", "distance_to_the_next_conduction_band_eV": 0.27, "hole_mass_mₑ": 0.91, "hole_masses_by_direction_mₑ": {"normal to the ab plane": 0.36, "along b": 3.2, "along a": 4.2}, "hole_mass_within_layers_mₑ": 3.6, "hole_density_of_states_mass_mₑ": 3.2, "effective_density_of_valence_states_at_300_K_per_cm3": 1.4e+20, "valence_top_at": "Γ", "distance_to_the_next_valence_band_eV": 0.1}, "ground_state": {"method": "r²SCAN+rVV10", "program": "dft", "energy_above_hull_meV_per_atom": 14, "magnetic_order": "none"}, "notes_on_the_results": {"notes": ["The remaining notes are on the crystal's structure and ground state.", "The crystal lies 14 meV per atom above another structure of this formula, one from the Materials Project in space group Fd-3m."]}, "run_times": {"this_property": ["r²SCAN+rVV10 single point with band energies, 6 runs (14 atoms, 36 k-points): from 9 s (bands at 56 k-points) to 19 s (bands at 286 k-points) on 16 vCPUs, summing to 76 s.", "r²SCAN+rVV10 single point with band energies (14 atoms, 36 k-points, bands at 1 k-point): 8 s on 4 vCPUs (Intel Xeon).", "BoltzTraP2, band interpolation and Boltzmann transport (14 atoms, 7 bands, 715 irreducible k-points): 35 s on 4 vCPUs (AMD EPYC).", "Together these used 23 vCPU-minutes."]}}